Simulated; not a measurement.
{"what": "The passage of one Li atom through monolayer h-BN with a six-atom hole (one ring) whose 6 rim atoms each carry one H.", "series": ["Metals through monolayer h-BN with a six-atom hole (one ring) whose 6 rim atoms each carry one H (the metal changes)", "Li through openings in monolayer h-BN (the opening changes)", "Li through sheets with a six-atom hole (one ring) whose 6 rim atoms each carry one H (the sheet changes)"], "method": "Plane-wave PAW DFT in our DFT code, with a smooth cutoff about 510 eV, Gaussian smearing of 0.01 eV, a dipole correction and a search for lower electronic states at each minimum and top. Structures, and every value that names no other method, are from r²SCAN+rVV10 on Γ alone, at its own lattice constant. The values of HSE06+rVV10, rev-vdW-DF2, RPBE are single points at those structures, and not their own minima or saddles. HSE06's rVV10 has our DFT code's own fitted damping. RPBE has no dispersion. The periodic cell is neutral, with one guest, and the sheet free-standing, with no substrate, metal film or field. Energies are static, with no zero-point or thermal terms, and with collinear spin and no spin–orbit coupling.", "search": "The learned potential PET-MAD-S 1.6 proposed the structures: it dropped the atom on up to ten spots of each face (or of one, where they're alike) and put it at 16 random places in the sheet, all within 3.5 Å of the defect's middle, and relaxed 8 ways through, of which 1 had its minima relaxed in DFT. The minima and tops given here were then relaxed in r²SCAN+rVV10, with every atom free and the cell fixed, the tops by a climbing elastic band. The atom was also dropped into the widest channel in r²SCAN+rVV10 itself. The path is the lowest over all those hops, which may be joined through copies by symmetry. Hops that looked far lower than the highest weren't climbed. No path was tried on which the atom stays behind in place of one of the sheet's, so a lower route may exist.", "lab_check": "The barriers are unchecked, as we found no measured one for a metal's passage through a known opening. Against related measurements, mostly on supported sheets or bulk crystals, r²SCAN+rVV10 missed two of our marks. Taking a top under the free atom's energy plus 0.3 eV as passable, it gave 4 of 5 reported outcomes (3 of them inferred with DFT's help), but not the only one that was blocked, Au at bilayer silica. For K on graphene it gave a binding 46% (0.46 eV) stronger, and a height just over 7% lower, than those on graphite, against marks of 25% and 7%. It met our marks on 6 bond lengths in graphene's holes (1.2% off on average; 4 are EXAFS fits of N-doped carbon powders) and on adatoms' sites and magnetism (5 of 6 right, but not Co's site).", "known_errors": "The search can miss a lower path or minimum. A second one, with other random starts and twice the effort, moved 5 of 58 random cases' barriers by over 0.1 eV: one down by 0.4 eV (53%), and four up by 8 to 14%. Another learned potential led DFT to a barrier over 0.1 eV lower in 2 of 27 (by 4 to 5%), and to such a deeper minimum in 1 of 28 (by 7% of its binding). Cells about twice as large moved 10 barriers by 0.05 eV on average (1.5% of their mean, but 45% of the smallest), and their binding energies by up to 7%, though the cases that depend most on the k-mesh weren't among them. In 4 cases VASP, on the same structures, differed by up to 0.02 eV in the barrier (at most 8%) and up to 0.13 eV in the binding energy (29% of that one).", "definitions": "A minimum counts if the guest has pulled none of the sheet's atoms from its place and lies within 4.3 Å of the defect's axis, or else only where no other was found. A landing is the lowest such one that an atom dropped from that side relaxed into, which can lie within the sheet, or at which the proposed paths stopped at over 0.5 Å from the middle on that side, if the way from there has the same top. A barrier is the path's top over that landing, so it leaves out the energy to get away again afterwards. The binding energy is the free atom's and the empty sheet's, less that of the deepest minimum that counts, which needn't lie on the path. A height is over the sheet's middle plane, as that lies about the atom. The solid metal is bcc Li.", "empty_sheet": {"cell": "B33N33H6", "unstrained_lattice_constant_A": 2.499, "faces_are_alike": true, "widest_straight_channel_radius_to_the_nuclei_A": 1.73, "buckling_A": 0.03, "cell_moment_muB": {"r²SCAN+rVV10": 0.0, "HSE06+rVV10": 0.0, "rev-vdW-DF2": 0.0, "RPBE": 0.0}, "highest_filled_and_lowest_empty_level_from_the_upper_vacuum_eV": {"r²SCAN+rVV10": [-6.09, -1.19], "HSE06+rVV10": [-6.64, -1.07]}, "about": "This is the lowest form that was found from starts near the plain cut. One whose atoms have hopped to other sites could be lower.", "largest_move_as_the_opening_relaxed_A": 0.18}, "free_atom_moment_muB": {"r²SCAN+rVV10": 1.0, "HSE06+rVV10": 1.0, "rev-vdW-DF2": 1.0, "RPBE": 1.0}, "energies": {"barrier_from_above_eV": {"r²SCAN+rVV10": 0.49, "HSE06+rVV10": 0.59, "rev-vdW-DF2": 0.47, "RPBE": 0.39}, "binding_energy_eV": {"r²SCAN+rVV10": 0.28, "HSE06+rVV10": 0.22, "rev-vdW-DF2": 0.3, "RPBE": 0.06}, "top_over_the_free_atom_eV": {"r²SCAN+rVV10": 0.21, "HSE06+rVV10": 0.36, "rev-vdW-DF2": 0.17, "RPBE": 0.33}, "deepest_minimum_over_the_solid_metal_eV": {"r²SCAN+rVV10": 1.35}, "top_over_the_solid_metal_eV": {"r²SCAN+rVV10": 1.83}, "deepest_minimum_over_an_adatom_on_the_perfect_sheet_eV": {"r²SCAN+rVV10": -0.13, "HSE06+rVV10": -0.08, "rev-vdW-DF2": -0.12, "RPBE": -0.13}, "top_over_an_adatom_on_the_perfect_sheet_eV": {"r²SCAN+rVV10": 0.36, "HSE06+rVV10": 0.5, "rev-vdW-DF2": 0.35, "RPBE": 0.27}}, "agreement": {"barrier_from_above": "The 4 functionals span 0.20 eV (41% of r²SCAN+rVV10's value), and agree on the sign.", "binding_energy": "The 4 functionals span 0.24 eV (86% of r²SCAN+rVV10's value), and agree on the sign.", "top_over_the_free_atom": "The 4 functionals span 0.19 eV (90% of r²SCAN+rVV10's value), and agree on the sign."}, "rates": {"about": "log₁₀ of the passages a second of an atom at the upper landing, by Arrhenius's law with an assumed, and not calculated, attempt frequency of 10¹³ per second. It leaves out getting away on the far side, and the atom's leaving by easier ways.", "at_100_C": {"r²SCAN+rVV10": 6.4, "HSE06+rVV10": 5.0, "rev-vdW-DF2": 6.7, "RPBE": 7.7, "spread_in_decades": 2.7}, "at_400_C": {"r²SCAN+rVV10": 9.3, "HSE06+rVV10": 8.6, "rev-vdW-DF2": 9.5, "RPBE": 10.1, "spread_in_decades": 1.5}}, "landing_from_above": {"height_A": 1.82, "nearest_neighbours_A": {"N": [2.19]}, "guest_hirshfeld_moment_muB": 0.58, "guest_bader_charge_e": 0.35, "largest_move_of_a_sheet_atom_A": 0.53, "cell_moment_muB": {"r²SCAN+rVV10": 1.0, "HSE06+rVV10": 1.0, "rev-vdW-DF2": 1.0, "RPBE": 1.0}, "highest_filled_and_lowest_empty_level_from_the_upper_vacuum_eV": {"r²SCAN+rVV10": [-2.8, -1.86], "HSE06+rVV10": [-2.93, -1.79]}}, "top_of_the_path": {"height_A": -0.11, "nearest_neighbours_A": {"H": [1.72, 1.96], "B": [2.36]}, "guest_hirshfeld_moment_muB": 0.23, "guest_bader_charge_e": 0.82, "largest_move_of_a_sheet_atom_A": 1.01, "cell_moment_muB": {"r²SCAN+rVV10": 1.0, "HSE06+rVV10": 1.0, "rev-vdW-DF2": 1.0, "RPBE": 1.0}, "highest_filled_and_lowest_empty_level_from_the_upper_vacuum_eV": {"r²SCAN+rVV10": [-2.85, -1.66], "HSE06+rVV10": [-3.05, -1.61]}, "energy_of_bending_the_sheet_alone_eV": 0.87}, "path": {"about": "From above to below, in r²SCAN+rVV10. Energies count from the landing from above, and the images' include the smearing's entropy.", "steps": [{"minimum_eV": 0.0, "height_A": 1.82, "nearest_neighbours_A": {"N": [2.19]}}, {"hop": "climbed", "top_eV": 0.49, "images_height_A": [1.82, 2.76, 2.72, 2.14, 1.37, 0.77, -0.11, -1.16, -1.82], "images_eV": [0.0, 0.11, 0.11, 0.06, 0.09, 0.26, 0.49, 0.09, 0.0], "images_cell_moment_muB": [1.0, 1.0, 1.0, 1.0, 1.0, 1.0, 1.0, 1.0, 1.0]}, {"minimum_eV": 0.0, "height_A": -1.82, "nearest_neighbours_A": {"N": [2.19]}}], "crosses_this_far_from_the_axis_A": 0.5}, "structures": {"about": "Cartesian positions in Å, from r²SCAN+rVV10, of the guest and of 24 of the sheet's atoms about its way.", "cell": [[14.996, 0.0, 0.0], [-7.498, 12.987, 0.0], [0.0, 0.0, 14.0]], "empty": ["B -1.25 3.62 0.00", "N 0.00 2.95 0.00", "B 2.51 -2.89 0.01", "N 2.56 -1.48 0.01", "B 2.53 1.46 0.01", "N 3.75 0.73 0.01", "B 1.25 3.62 0.00", "N 2.51 2.89 0.01", "B 3.76 -0.72 0.01", "N -3.75 0.73 -0.01", "B -2.51 -2.89 -0.01", "N -1.25 -3.62 -0.01", "B -3.76 -0.72 -0.01", "N -2.56 -1.48 -0.02", "B -2.53 1.46 -0.01", "N -2.51 2.89 0.00", "B 0.00 -2.92 0.00", "N 1.25 -3.62 0.00", "H 0.00 -1.73 -0.01", "H -1.69 -0.97 -0.02", "H -1.50 0.86 -0.01", "H 0.00 1.95 0.01", "H 1.50 0.86 0.01", "H 1.69 -0.97 0.02"], "landing_from_above": ["Li -1.56 -0.84 1.66", "B -1.25 3.62 0.06", "N 0.00 2.95 0.14", "B 2.51 -2.89 0.05", "N 2.56 -1.48 0.13", "B 2.53 1.46 0.12", "N 3.75 0.73 0.12", "B 1.25 3.62 0.11", "N 2.51 2.89 0.12", "B 3.76 -0.72 0.11", "N -3.76 0.73 -0.14", "B -2.51 -2.91 -0.16", "N -1.25 -3.62 -0.15", "B -3.78 -0.72 -0.16", "N -2.55 -1.47 -0.19", "B -2.52 1.46 -0.10", "N -2.50 2.88 -0.01", "B 0.00 -2.92 -0.10", "N 1.25 -3.61 -0.02", "H 0.00 -1.72 -0.20", "H -1.73 -1.00 -0.55", "H -1.49 0.86 -0.19", "H 0.00 1.95 0.20", "H 1.49 0.86 0.11", "H 1.69 -0.97 0.19"], "top_of_the_path": ["Li -0.52 0.13 -0.11", "B -1.26 3.63 0.34", "N 0.00 3.00 0.58", "B 2.52 -2.90 -0.20", "N 2.57 -1.48 -0.20", "B 2.54 1.47 0.23", "N 3.75 0.73 0.08", "B 1.25 3.63 0.37", "N 2.51 2.89 0.29", "B 3.77 -0.72 -0.04", "N -3.74 0.71 -0.03", "B -2.52 -2.89 -0.33", "N -1.25 -3.62 -0.35", "B -3.78 -0.72 -0.18", "N -2.59 -1.47 -0.47", "B -2.47 1.42 0.17", "N -2.49 2.88 0.22", "B 0.00 -2.94 -0.36", "N 1.25 -3.62 -0.28", "H 0.00 -1.73 -0.42", "H -1.88 -0.97 -1.01", "H -1.67 0.85 0.94", "H -0.01 2.04 0.88", "H 1.49 0.85 0.31", "H 1.71 -0.97 -0.31"]}, "run_times": ["relaxation with r²SCAN+rVV10 in our DFT code (2 atoms): 4 s on 8 vCPUs (AMD EPYC).", "starting structures, relaxed by the learned potential PET-MAD-S 1.6 (72 atoms): 82 s on 4 vCPUs (AMD EPYC).", "r²SCAN+rVV10 relaxations in our DFT code, with searches for lower electronic states, 8 runs (72 to 73 atoms): 33 to 215 s each on 16 vCPUs (AMD EPYC).", "a search for resting places and paths, by the learned potential PET-MAD-S 1.6 (73 atoms): 607 s on 8 vCPUs (Intel Xeon).", "r²SCAN+rVV10 climbing elastic band in our DFT code, with a search for lower electronic states at its top (73 atoms): 1,012 s on 16 vCPUs (AMD EPYC).", "single points in our DFT code, with searches for lower electronic states, by r²SCAN+rVV10, rev-vdW-DF2, RPBE, 4 runs (1 to 73 atoms): 37 to 134 s each on 16 vCPUs (AMD EPYC).", "HSE06+rVV10 single point in our DFT code, started from r²SCAN+rVV10's, with searches for lower electronic states, 3 runs (72 to 73 atoms): 16 to 22 s each on one H200.", "single points in our DFT code, with searches for lower electronic states, by r²SCAN+rVV10 (72 atoms): 33 s on 16 vCPUs (AMD EPYC).", "HSE06+rVV10 single point in our DFT code, started from r²SCAN+rVV10's, with searches for lower electronic states (1 atoms): 12 s on one H100.", "r²SCAN+rVV10 relaxation of the solid metal in our DFT code (1 atoms): 8 s on 8 vCPUs (AMD EPYC)."]}